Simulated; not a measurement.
{"step": "CH3C(CH2)C(CH3)CH3* → dmbd* + H*", "abbreviations": {"dmbd": "2,3-dimethylbutadiene, C6H10"}, "face": "Ru(10-15)", "about": "Part of a network of reactions for the thermal atomic layer deposition of Ru on itself. The slab was cut from the crystal at rev-vdW-DF2's lattice (a = 2.711, c = 4.276 Å), and is 7.2 Å thick, with its lowest 50% of atoms held. It has narrow (0001) terraces, between steps of both close-packed sorts. In rev-vdW-DF2's tests of this slab with Cl, CO and an adatom, a finer k-mesh than the energies' moved an energy of adsorption by up to 0.01 eV (0.6%), a wider cell (where the site was the same) by 0.01 eV (0.6%), and more held layers by 0.13 eV (7.0%), where the percentages are of those energies' mean size.", "method": "Plane-wave PAW DFT in our DFT code. rev-vdW-DF2 made the structures and vibrations, from starts that learned potentials proposed, and r²SCAN+rVV10, optB88-vdW and RPBE are single points on those structures. optB88-vdW is close kin to rev-vdW-DF2, so their agreement shows little, and RPBE has no dispersion, so it binds large fragments too weakly. A star marks what is adsorbed. Each fragment is alone in its cell on a clean face, where a film that grows is crowded and rough. Energies are electronic, with no zero-point energy unless they say so. The slab is Ru80, with its lowest 40 atoms held, in a cell of 1.35 nm² by 25 Å, with a dipole correction. Its k-mesh is 2×2 shifted for structures and 3×3 for energies, which are extrapolated from a Gaussian smearing of 0.2 eV. Each energy had a search for lower electronic states. rev-vdW-DF2's also tested for a magnet, and the other methods have spin only where it found one. Wavenumbers are with the slab held still, so by the reduced mass the stretch of a bond to one of its atoms is too low, by up to about half where that atom is much the lighter. Reactants and products are each at their lowest found, and apart, from runs that aren't among those timed here. Atoms count as bonded within 1.22 times the sum of their covalent radii plus 0.1 Å, and hollows of different stacking aren't told apart.", "search": "The learned potential PET-MAD began 18 scans and 40 guesses with the bonds half made, and refined the lowest, which it also tried at 24 other places. Another learned potential climbed from 32 copies of the lowest tops. DFT tried 4 of the lowest paths, and a lower one may exist. Moves between sites and conformers are taken to be faster than the step. One calculator jumped between all these structures, which is the likely cause of any warning on its trajectory's energy.", "known_errors": ["Against 15 barriers of small molecules on Ru, Rh, Ir and NiAl, derived from measurements (three are those of functionals that match molecular beams, one of them RPBE), the mean absolute error was 0.41 eV (46% of the mean size) in rev-vdW-DF2, 0.50 (55%) in r²SCAN+rVV10, 0.35 (39%) in optB88-vdW and 0.16 (18%) in RPBE. On average rev-vdW-DF2 put the 7 from the gas 0.56 eV (77%) too low, the 5 splittings on the surface 0.29 eV (31%) too low and the 3 recombinations 0.28 eV (22%) too high. In rev-vdW-DF2, 29 differences between them of over 0.2 eV (0.87 on average) were 58% off, and 86% had the right sign. So rev-vdW-DF2 missed our pass mark (0.2 eV and 25%, with differences under 50% off and 85% right in sign). RPBE met it. Trends between faces are barely tested. No measured case had a halogen, a precursor or a large ligand, or was on Mo or a silicide.", "A random 162 steps were searched again on PET-MAD alone, about three times as hard and from another seed. In rev-vdW-DF2 its top was over 0.1 eV lower (about 14% of a typical barrier) in 24, and that much higher in 11. Only 10 of the lower ones were converged saddles that lead to the products, and those were at most 0.5 eV lower.", "As a test of the program alone, VASP made r²SCAN+rVV10 single points on the same structures for 1099 steps of smaller fragments without spin. Its barriers differed from our DFT code's by a mean 0.004 eV (0.6% of their mean size), and by at most 0.03."], "outcome": "The top is a saddle that was converged on DFT's forces, with a negative curvature along its mode. DFT relaxations from its two sides gave the structures before and after it. Those could stop at 0.05 eV/Å, so either may be a shelf and no true minimum.", "top_above_the_reactants_eV": {"rev-vdW-DF2": 0.07, "r²SCAN+rVV10": 0.08, "optB88-vdW": 0.09, "RPBE": 0.07, "range": "0.02 eV, of values near zero (0.02 eV without RPBE)"}, "reaction_energy_eV": {"rev-vdW-DF2": -0.6, "r²SCAN+rVV10": -0.64, "optB88-vdW": -0.61, "RPBE": -0.58, "range": "0.06 eV, 10% of their mean size (0.04 eV without RPBE)", "signs": "agree"}, "rates": {"about": "By transition-state theory, at kT/h over the highest in free energy of the top and the two sides, with no tunnelling, diffusion or count of equivalent paths. Where two fragments meet, a constant is per site, and is to be multiplied by both coverages. The adsorbate's atoms vibrate harmonically on a rigid slab, with imaginary modes and those under 50 cm⁻¹ raised to that, which understates the entropy of what is loosely bound.", "°C": [200, 300, 400], "forward": {"rev-vdW-DF2_zero_point_change_to_the_top_eV": -0.09, "rev-vdW-DF2_prefactor_over_the_top_at_300_°C_per_s": "6.5e+12", "log10_rate_constant_per_s": {"rev-vdW-DF2": [13.0, 13.0, 13.0], "r²SCAN+rVV10": [12.8, 12.9, 12.9], "optB88-vdW": [12.8, 12.8, 12.9], "RPBE": [12.9, 12.9, 13.0], "range": [0.2, 0.2, 0.1], "range_without_RPBE": [0.2, 0.2, 0.1]}}, "backward": {"rev-vdW-DF2_zero_point_change_to_the_top_eV": 0.01, "rev-vdW-DF2_prefactor_over_the_top_at_300_°C_per_s": "7.0e+12", "log10_rate_constant_per_s": {"rev-vdW-DF2": [5.6, 6.9, 7.8], "r²SCAN+rVV10": [5.0, 6.4, 7.3], "optB88-vdW": [5.3, 6.6, 7.6], "RPBE": [5.7, 7.0, 7.9], "range": [0.7, 0.6, 0.6], "range_without_RPBE": [0.6, 0.5, 0.5]}}}, "in_rev-vdW-DF2": {"apart": {"CH3C(CH2)C(CH3)CH3*": "C to 2 Ru; C to 1 Ru (×3); H to 1 Ru", "dmbd*": "C to 1 Ru (×3); C to 2 Ru", "H*": "H to 2 Ru"}, "along_the_path": {"before": {"eV_against_the_top_on_the_structures_mesh": -0.03, "parting_C10–H13_Å": 1.2, "bonded": "C to 2 Ru (×2); C to 1 Ru (×2); H to 1 Ru"}, "top": {"eV_against_the_top_on_the_structures_mesh": 0.0, "parting_C10–H13_Å": 1.38, "bonded": "C to 1 Ru (×4); H to 1 Ru"}, "after": {"eV_against_the_top_on_the_structures_mesh": -0.48, "parting_C10–H13_Å": 2.33, "bonded": "C to 2 Ru; C to 1 Ru (×3); H to 2 Ru"}}, "at_the_top": {"bonds_to_the_slab_Å": {"C1–Ru(s)": [2.23], "C4–Ru(s)": [2.13], "C9–Ru(s)": [2.37], "C10–Ru(s)": [2.28], "H13–Ru(s)": [1.75]}, "own_bonds_Å": {"C1–C4": 1.45, "C4–C5": 1.51, "C4–C9": 1.47, "C9–C10": 1.48, "C10–H13": 1.38, "C9–C14": 1.52}, "bader_charge_e": -0.33, "bader_charges_e": {"C1": -0.22, "C4": -0.09, "C5": 0.02, "C9": -0.1, "C10": -0.11, "C14": 0.03}, "work_function_eV": {"clean": 4.87, "with_it": 4.22}, "d_band_centre_of_the_bonded_atoms_when_clean_eV": -1.32, "largest_move_of_a_slab_atom_Å": 0.1, "wavenumbers_cm-1": "620i 62 70 80 181 190 219 226 310 321 343 363 401 426 459 511 624 686 708 852 885 914 967 976 999 1008 1074 1125 1169 1187 1267 1315 1348 1355 1393 1401 1415 1427 1438 1446 1669 2874 2898 2899 2966 2977 2986 3004 3017 3069 3080", "structure_Å": "C1 0.00 0.00 1.85; H2 1.01 0.16 2.24; H3 -0.69 0.83 2.09; C4 -0.61 -1.32 1.90; C5 -2.09 -1.42 2.17; H6 -2.26 -1.58 3.25; H7 -2.60 -0.49 1.88; H8 -2.58 -2.23 1.62; C9 0.25 -2.51 1.97; C10 -0.36 -3.85 2.12; H11 0.11 -4.45 2.92; H12 -1.45 -3.90 2.17; H13 -0.11 -4.87 1.22; C14 1.65 -2.39 2.57; H15 2.23 -1.57 2.13; H16 2.22 -3.31 2.41; H17 1.57 -2.21 3.66; Ru(s) 0.06 -1.06 -0.11; Ru(s) 0.34 -3.75 -0.05"}}, "run_times": ["a search for a fragment's poses with the learned potential PET-MAD (97 atoms): 775 s on 16 vCPUs (AMD EPYC).", "a search for a step's saddles with the learned potential PET-MAD (97 atoms): 1,209 s on 16 vCPUs (AMD EPYC).", "rev-vdW-DF2 search for a saddle and its ends in our DFT code, with the learned potential PET-MAD choosing the steps, 2 runs (97 atoms): 585 to 1,191 s each on 16 vCPUs (AMD EPYC).", "rev-vdW-DF2 relaxation of a slab in our DFT code (80 atoms): 45 s on 16 vCPUs (AMD EPYC).", "rev-vdW-DF2 single point on a slab in our DFT code, with a search for lower electronic states, 3 runs (80 to 97 atoms): 31 to 586 s each on 16 vCPUs (AMD EPYC).", "r²SCAN+rVV10 single point on a slab in our DFT code, with a search for lower electronic states, 2 runs (80 to 97 atoms): 170 to 242 s each on 16 vCPUs (AMD EPYC).", "optB88-vdW single point on a slab in our DFT code, with a search for lower electronic states, 2 runs (80 to 97 atoms): 45 to 216 s each on 16 vCPUs (AMD EPYC, Intel Xeon).", "RPBE single point on a slab in our DFT code, with a search for lower electronic states, 2 runs (80 to 97 atoms): 39 to 57 s each on 16 vCPUs (AMD EPYC).", "searches for saddles and their ends with a learned potential, and not DFT (97 atoms): 22 s on one shared H100.", "rev-vdW-DF2 force constants of an adsorbate by finite differences in our DFT code, 3 runs (97 atoms): 705 to 1,190 s each on 16 vCPUs (AMD EPYC, Intel Xeon)."]}